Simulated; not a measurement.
{"material": "amorphous Al₀.₈Y₀.₂O₁.₂₉N₀.₁₄ on AlGaAs₂", "family": "amorphous insulators on silicon, germanium and other cubic channels", "design": {"channel": "AlGaAs2", "host": "Al", "guest": "Y", "share": 0.2, "nitrogen": 0.1}, "what": "one periodic stack of amorphous Al₀.₈Y₀.₂O₁.₂₉N₀.₁₄ and AlGaAs₂(001), with two interfaces", "formula": "Al72Ga24Y12As40N10O87", "method": "A stack is periodic, with two abrupt interfaces on AlGaAs₂(001), and has no native oxide, interlayer, hydrogen or fixed charge. Both of the channel's faces end in Al and Ga. The insulator has just enough extra anions to take the electrons of the faces' cut bonds. The channel is an unstrained, ordered cell of eight atoms, and not a random alloy. The insulator was melted and quenched between the faces by the learned potential PET-MAD, with every mass set to 25 u, under restraints that keep the channel whole, its back bonds free of anions, the anions apart and the film unpolarised. Then r²SCAN relaxed it for up to about eight steps at one k-point, with the channel's inner planes held, and lined up the two sides by the potentials at their atoms. The insulator's edges are medians over 6 cells of the glass alone, which PET-MAD quenched and r²SCAN relaxed. They are from PBE0 with 1/ε∞ of exact exchange, in one snapshot of PET-MAD's zero-point and 300 K vibrations. The channel's edges are HSE06's at r²SCAN's lattice, with the valence edge raised as spin–orbit coupling raises r²SCAN's. The code is our DFT code, but for the channel's lattice and spin–orbit shift and the glass's ε∞, which are VASP's.", "check_against_measurements": {"summary": "This method failed its check, against internal photoemission from one group on 12 channels and photoemission from seven groups on silicon. Between channels, a change in the insulator's conduction edge over the channel's valence edge was 0.68 eV off (root mean square), where 0.5 was allowed and predicting no change gives 0.70. A change of insulator was 0.69 eV off for electrons, against 0.64, and 0.87 for holes, against 0.92. Without silica, both were about twice as far off as predicting no change. Against internal photoemission, the conduction edges of insulators other than silica lay 0.5 eV too low on silicon, on average, and 0.5 eV too high on germanium. Barriers for holes were 0.7 eV too high on average, and Al₂O₃'s and HfO₂'s on silicon 0.9 to 2.3 eV too high. Nine of the alloy channels weren't compared, SiGe among them. The channel's gap, which the barrier for electrons subtracts, is unchecked, as are the density, the permittivity and the bonds.", "properties": {}}, "caveats": ["The potential feels no long-range field, and it sets where the ions near the interface end up, and so the interface's dipole. Melting eight pairs again in r²SCAN moved their mean barriers by up to 0.7 eV, and the standard errors leave that out.", "A stack has a gap if r²SCAN gives it over 0.3 eV at its one k-point. The others are averaged in, and the mean is unsound if they are the majority.", "By our own rule, a cell is partly crystallised if its cations' strongest Bragg peak is over half a perfect crystal's. Glassy ones have 0.15 to 0.4 of it, and some lie between.", "The hybrid's gaps of these glasses can miss those of real films by about 2 eV either way. Silica's is 9.9 eV against a measured 8.9 (Afanas'ev and Stesmans, 2000)."], "this_stack": {"electron_barrier_ev": 1.455, "hole_barrier_ev": 2.903, "r2scan_gap_at_one_k_point_ev": 1.807}, "mean_of_all_stacks": {"electron_barrier_ev": 1.292, "hole_barrier_ev": 3.066, "percent_with_a_gap": 100.0}, "partly_crystallised": false, "strongest_bragg_peak_of_the_cations": 0.147, "mean_atom_of_the_channel_faces": {"bonds_to_insulator_anions": 1.938, "bonds_to_insulator_cations": 0.188, "bonds_along_the_face": 0.0, "share_with_under_four_bonds": 0.125}, "largest_force_left_ev_angstrom": 0.052, "quench_ps": 13.8, "structure_from_learned_potential": {"lattice_angstrom": [[11.347, 0.0, 0.0], [0.0, 11.347, 0.0], [0.0, 0.0, 31.779]], "sites_fractional": [["Al", 0.027, 0.0223, 0.4591], ["Ga", 0.2266, 0.2475, 0.4364], ["Al", 0.019, 0.5165, 0.4518], ["Ga", 0.2439, 0.7284, 0.4389], ["Al", 0.5214, 0.0106, 0.4611], ["Ga", 0.733, 0.2387, 0.4386], ["Al", 0.5624, 0.52, 0.4468], ["Ga", 0.7454, 0.7407, 0.4363], ["As", 0.1103, 0.3837, 0.3984], ["As", 0.3823, 0.1213, 0.4072], ["As", 0.1215, 0.8799, 0.4063], ["As", 0.3897, 0.6124, 0.4035], ["As", 0.6315, 0.3784, 0.3949], ["As", 0.8854, 0.1171, 0.4066], ["As", 0.6113, 0.881, 0.4034], ["As", 0.8892, 0.6198, 0.4002], ["Al", 0.9939, 0.2469, 0.3567], ["Ga", 0.2533, 0.0005, 0.3597], ["Al", 0.0037, 0.7538, 0.3577], ["Ga", 0.2534, 0.5005, 0.357], ["Al", 0.4976, 0.2466, 0.3573], ["Ga", 0.748, 0.9961, 0.3596], ["Al", 0.4976, 0.7517, 0.3577], ["Ga", 0.7609, 0.5036, 0.3551], ["As", 0.1246, 0.125, 0.3124], ["As", 0.3754, 0.375, 0.3124], ["As", 0.1246, 0.625, 0.3124], ["As", 0.3754, 0.875, 0.3124], ["As", 0.6246, 0.125, 0.3124], ["As", 0.8754, 0.375, 0.3124], ["As", 0.6246, 0.625, 0.3124], ["As", 0.8754, 0.875, 0.3124], ["Al", 0.0, 0.0, 0.2678], ["Ga", 0.25, 0.25, 0.2678], ["Al", 0.0, 0.5, 0.2678], ["Ga", 0.25, 0.75, 0.2678], ["Al", 0.5, 0.0, 0.2678], ["Ga", 0.75, 0.25, 0.2678], ["Al", 0.5, 0.5, 0.2678], ["Ga", 0.75, 0.75, 0.2678], ["As", 0.1246, 0.375, 0.2232], ["As", 0.3754, 0.125, 0.2232], ["As", 0.1246, 0.875, 0.2232], ["As", 0.3754, 0.625, 0.2232], ["As", 0.6246, 0.375, 0.2232], ["As", 0.8754, 0.125, 0.2232], ["As", 0.6246, 0.875, 0.2232], ["As", 0.8754, 0.625, 0.2232], ["Al", 0.0, 0.25, 0.1785], ["Ga", 0.25, 0.0, 0.1785], ["Al", 0.0, 0.75, 0.1785], ["Ga", 0.25, 0.5, 0.1785], ["Al", 0.5, 0.25, 0.1785], ["Ga", 0.75, 0.0, 0.1785], ["Al", 0.5, 0.75, 0.1785], ["Ga", 0.75, 0.5, 0.1785], ["As", 0.1246, 0.125, 0.1339], ["As", 0.3754, 0.375, 0.1339], ["As", 0.1246, 0.625, 0.1339], ["As", 0.3754, 0.875, 0.1339], ["As", 0.6246, 0.125, 0.1339], ["As", 0.8754, 0.375, 0.1339], ["As", 0.6246, 0.625, 0.1339], ["As", 0.8754, 0.875, 0.1339], ["Al", 0.9897, 0.0112, 0.0901], ["Ga", 0.2481, 0.2546, 0.0891], ["Al", 0.0048, 0.4967, 0.0907], ["Ga", 0.249, 0.7544, 0.0886], ["Al", 0.502, 0.9981, 0.0874], ["Ga", 0.7458, 0.251, 0.0857], ["Al", 0.5057, 0.4984, 0.087], ["Ga", 0.7466, 0.7497, 0.0903], ["As", 0.1278, 0.3818, 0.0432], ["As", 0.3734, 0.1325, 0.0416], ["As", 0.1206, 0.895, 0.0466], ["As", 0.3705, 0.6215, 0.0449], ["As", 0.6348, 0.3839, 0.0366], ["As", 0.8703, 0.1243, 0.0401], ["As", 0.6405, 0.8804, 0.043], ["As", 0.8804, 0.623, 0.0501], ["Al", 0.9944, 0.2647, 0.9993], ["Ga", 0.1906, 0.0666, 0.0068], ["Al", 0.001, 0.7548, 0.009], ["Ga", 0.2617, 0.4914, 0.9948], ["Al", 0.4786, 0.2771, 0.9968], ["Ga", 0.7989, 0.9673, 0.9866], ["Al", 0.4938, 0.7617, 0.0101], ["Ga", 0.8062, 0.4923, 0.9951], ["O", 0.5255, 0.682, 0.7429], ["O", 0.3551, 0.2747, 0.7632], ["Al", 0.0729, 0.9275, 0.5516], ["O", 0.6711, 0.114, 0.8916], ["O", 0.5174, 0.2112, 0.9497], ["Al", 0.5727, 0.4807, 0.8342], ["Al", 0.9063, 0.9669, 0.6504], ["Al", 0.7246, 0.4324, 0.7477], ["O", 0.0922, 0.1605, 0.9747], ["O", 0.5602, 0.0684, 0.7401], ["Y", 0.9343, 0.459, 0.9047], ["Al", 0.624, 0.7276, 0.7836], ["Al", 0.7646, 0.5006, 0.6062], ["Al", 0.4059, 0.3406, 0.5019], ["Al", 0.7139, 0.6152, 0.5203], ["O", 0.9838, 0.4304, 0.4979], ["O", 0.0541, 0.2611, 0.7275], ["Al", 0.9207, 0.1778, 0.7165], ["N", 0.7922, 0.8749, 0.6807], ["O", 0.222, 0.9836, 0.5375], ["Al", 0.6249, 0.1814, 0.7119], ["O", 0.973, 0.0407, 0.695], ["Al", 0.4065, 0.8694, 0.8111], ["O", 0.6824, 0.1545, 0.8126], ["Y", 0.9013, 0.7507, 0.8297], ["O", 0.4296, 0.0074, 0.9161], ["Al", 0.5235, 0.4889, 0.5832], ["Al", 0.4629, 0.6749, 0.8495], ["N", 0.3496, 0.1795, 0.6106], ["O", 0.1127, 0.6764, 0.9864], ["Al", 0.4293, 0.7954, 0.7214], ["O", 0.4489, 0.8172, 0.868], ["O", 0.0632, 0.2207, 0.6348], ["N", 0.9033, 0.2803, 0.5773], ["Y", 0.7171, 0.2245, 0.6226], ["O", 0.5678, 0.8666, 0.7983], ["Al", 0.9968, 0.3626, 0.6173], ["Al", 0.2023, 0.2506, 0.6076], ["Al", 0.3792, 0.5862, 0.7599], ["O", 0.5947, 0.1483, 0.5628], ["O", 0.7738, 0.7404, 0.7691], ["Al", 0.4465, 0.219, 0.5684], ["N", 0.0418, 0.9798, 0.6054], ["Al", 0.1734, 0.8743, 0.8789], ["O", 0.4727, 0.2294, 0.6921], ["O", 0.0554, 0.608, 0.7043], ["Al", 0.4626, 0.3477, 0.7309], ["Y", 0.5539, 0.5966, 0.6749], ["Al", 0.4337, 0.1213, 0.6546], ["O", 0.7537, 0.9774, 0.7748], ["Y", 0.3281, 0.1019, 0.8642], ["O", 0.5191, 0.4112, 0.4803], ["Al", 0.6858, 0.2435, 0.8595], ["O", 0.8129, 0.5811, 0.9438], ["Al", 0.6735, 0.7335, 0.5867], ["O", 0.7167, 0.5404, 0.7092], ["O", 0.8439, 0.8455, 0.4624], ["O", 0.879, 0.4199, 0.7599], ["O", 0.4508, 0.7846, 0.9609], ["N", 0.486, 0.9477, 0.5138], ["O", 0.738, 0.0028, 0.5305], ["O", 0.1318, 0.8525, 0.6915], ["Al", 0.3476, 0.8803, 0.53], ["O", 0.3828, 0.1862, 0.5174], ["O", 0.7772, 0.2037, 0.6939], ["O", 0.7669, 0.7607, 0.541], ["O", 0.9088, 0.3727, 0.9717], ["O", 0.0651, 0.779, 0.543], ["O", 0.145, 0.4028, 0.6037], ["O", 0.5743, 0.3487, 0.8668], ["Al", 0.3302, 0.3827, 0.8032], ["Al", 0.1756, 0.6999, 0.691], ["O", 0.6064, 0.6425, 0.8292], ["Al", 0.8732, 0.7244, 0.9301], ["Y", 0.0202, 0.1161, 0.9044], ["O", 0.5215, 0.8171, 0.6768], ["O", 0.0127, 0.6658, 0.9089], ["Al", 0.2321, 0.1309, 0.5191], ["O", 0.432, 0.5796, 0.6152], ["Al", 0.1688, 0.6944, 0.5193], ["O", 0.8171, 0.8193, 0.8894], ["O", 0.9166, 0.1508, 0.7729], ["O", 0.1293, 0.6127, 0.473], ["O", 0.3382, 0.0179, 0.6773], ["O", 0.3117, 0.688, 0.7181], ["O", 0.2371, 0.5937, 0.5536], ["Al", 0.0596, 0.9432, 0.7266], ["O", 0.2643, 0.9247, 0.8344], ["Y", 0.2273, 0.9124, 0.6331], ["O", 0.1603, 0.225, 0.5538], ["O", 0.2632, 0.3556, 0.4826], ["O", 0.2451, 0.7766, 0.9119], ["O", 0.2474, 0.4938, 0.7746], ["N", 0.7282, 0.6471, 0.6292], ["Al", 0.1281, 0.9844, 0.8128], ["O", 0.057, 0.8656, 0.8419], ["N", 0.3004, 0.3137, 0.8552], ["O", 0.6228, 0.1309, 0.468], ["O", 0.9635, 0.8656, 0.7592], ["Al", 0.0634, 0.2007, 0.782], ["N", 0.6722, 0.6188, 0.4666], ["O", 0.7771, 0.27, 0.4988], ["O", 0.6186, 0.3221, 0.7379], ["O", 0.6995, 0.4538, 0.802], ["O", 0.2186, 0.7111, 0.638], ["Al", 0.8358, 0.8857, 0.5135], ["O", 0.2819, 0.7783, 0.4943], ["Y", 0.1548, 0.4231, 0.5347], ["O", 0.4465, 0.0468, 0.8138], ["O", 0.3818, 0.385, 0.9789], ["O", 0.8391, 0.0764, 0.6195], ["Al", 0.9736, 0.135, 0.5984], ["O", 0.7985, 0.5021, 0.5479], ["O", 0.0678, 0.3472, 0.8064], ["Al", 0.5976, 0.0229, 0.7913], ["Al", 0.8492, 0.4306, 0.8159], ["Al", 0.3977, 0.8522, 0.9178], ["Al", 0.5666, 0.0741, 0.9309], ["Y", 0.3607, 0.0824, 0.7446], ["Al", 0.3111, 0.6638, 0.5974], ["Al", 0.8199, 0.0822, 0.8074], ["O", 0.1461, 0.1272, 0.4712], ["Y", 0.4062, 0.395, 0.9086], ["Al", 0.8146, 0.8724, 0.7408], ["O", 0.4606, 0.4667, 0.7945], ["O", 0.8828, 0.0325, 0.9397], ["Al", 0.636, 0.911, 0.6574], ["Y", 0.8583, 0.6367, 0.6812], ["O", 0.8984, 0.4691, 0.6371], ["N", 0.1232, 0.1357, 0.8332], ["O", 0.8889, 0.8157, 0.9759], ["O", 0.0563, 0.3108, 0.8971], ["O", 0.8235, 0.33, 0.8591], ["O", 0.2357, 0.5263, 0.9376], ["Al", 0.7804, 0.9852, 0.9004], ["O", 0.3758, 0.701, 0.8047], ["O", 0.9123, 0.5555, 0.8398], ["O", 0.6238, 0.8802, 0.5991], ["O", 0.1771, 0.0079, 0.906], ["O", 0.3702, 0.8963, 0.7559], ["Y", 0.0756, 0.4502, 0.7466], ["O", 0.5927, 0.618, 0.5565], ["O", 0.4337, 0.3756, 0.5567], ["O", 0.4629, 0.5444, 0.8764], ["O", 0.671, 0.9632, 0.9469], ["Al", 0.6946, 0.1489, 0.5167], ["Al", 0.1557, 0.6599, 0.935], ["Al", 0.8664, 0.3678, 0.5297], ["N", 0.6354, 0.4028, 0.6122], ["Al", 0.141, 0.2943, 0.8519], ["O", 0.4327, 0.4872, 0.7129], ["O", 0.59, 0.0702, 0.653], ["O", 0.9741, 0.9811, 0.5111], ["Al", 0.596, 0.9723, 0.5545], ["O", 0.1454, 0.034, 0.7598], ["O", 0.3382, 0.8138, 0.5801], ["O", 0.8715, 0.0388, 0.8564]]}, "structure_after_r2scan": {"lattice_angstrom": [[11.347, 0.0, 0.0], [0.0, 11.347, 0.0], [0.0, 0.0, 31.779]], "sites_fractional": [["Al", 0.021, 0.0221, 0.4591], ["Ga", 0.2204, 0.2469, 0.4368], ["Al", 0.013, 0.5157, 0.4515], ["Ga", 0.2382, 0.7283, 0.439], ["Al", 0.5145, 0.0111, 0.4617], ["Ga", 0.7269, 0.2385, 0.4391], ["Al", 0.557, 0.52, 0.447], ["Ga", 0.7394, 0.7404, 0.4371], ["As", 0.1069, 0.3834, 0.3983], ["As", 0.3777, 0.123, 0.4078], ["As", 0.1182, 0.88, 0.4063], ["As", 0.3855, 0.6138, 0.404], ["As", 0.6298, 0.3789, 0.3951], ["As", 0.8804, 0.118, 0.4071], ["As", 0.6074, 0.8815, 0.4039], ["As", 0.8839, 0.6208, 0.4007], ["Al", 0.9916, 0.2455, 0.3568], ["Ga", 0.2516, 0.9995, 0.3597], ["Al", 0.0017, 0.7523, 0.3577], ["Ga", 0.2519, 0.4997, 0.3571], ["Al", 0.4966, 0.2465, 0.3575], ["Ga", 0.7461, 0.9953, 0.3597], ["Al", 0.496, 0.751, 0.3578], ["Ga", 0.7597, 0.5028, 0.3549], ["As", 0.1246, 0.125, 0.3124], ["As", 0.3754, 0.375, 0.3124], ["As", 0.1246, 0.625, 0.3124], ["As", 0.3754, 0.875, 0.3124], ["As", 0.6246, 0.125, 0.3124], ["As", 0.8754, 0.375, 0.3124], ["As", 0.6246, 0.625, 0.3124], ["As", 0.8754, 0.875, 0.3124], ["Al", 0.0, 0.0, 0.2678], ["Ga", 0.25, 0.25, 0.2678], ["Al", 0.0, 0.5, 0.2678], ["Ga", 0.25, 0.75, 0.2678], ["Al", 0.5, 0.0, 0.2678], ["Ga", 0.75, 0.25, 0.2678], ["Al", 0.5, 0.5, 0.2678], ["Ga", 0.75, 0.75, 0.2678], ["As", 0.1246, 0.375, 0.2232], ["As", 0.3754, 0.125, 0.2232], ["As", 0.1246, 0.875, 0.2232], ["As", 0.3754, 0.625, 0.2232], ["As", 0.6246, 0.375, 0.2232], ["As", 0.8754, 0.125, 0.2232], ["As", 0.6246, 0.875, 0.2232], ["As", 0.8754, 0.625, 0.2232], ["Al", 0.0, 0.25, 0.1785], ["Ga", 0.25, 0.0, 0.1785], ["Al", 0.0, 0.75, 0.1785], ["Ga", 0.25, 0.5, 0.1785], ["Al", 0.5, 0.25, 0.1785], ["Ga", 0.75, 0.0, 0.1785], ["Al", 0.5, 0.75, 0.1785], ["Ga", 0.75, 0.5, 0.1785], ["As", 0.1246, 0.125, 0.1339], ["As", 0.3754, 0.375, 0.1339], ["As", 0.1246, 0.625, 0.1339], ["As", 0.3754, 0.875, 0.1339], ["As", 0.6246, 0.125, 0.1339], ["As", 0.8754, 0.375, 0.1339], ["As", 0.6246, 0.625, 0.1339], ["As", 0.8754, 0.875, 0.1339], ["Al", 0.9897, 0.0113, 0.0897], ["Ga", 0.2478, 0.2535, 0.0893], ["Al", 0.0046, 0.4965, 0.0905], ["Ga", 0.2484, 0.7544, 0.0887], ["Al", 0.5013, 0.998, 0.0873], ["Ga", 0.7469, 0.2499, 0.0861], ["Al", 0.5058, 0.4979, 0.087], ["Ga", 0.7472, 0.7489, 0.0904], ["As", 0.1268, 0.379, 0.0433], ["As", 0.3711, 0.1302, 0.0421], ["As", 0.1199, 0.8929, 0.0462], ["As", 0.3693, 0.6203, 0.045], ["As", 0.6341, 0.3811, 0.0373], ["As", 0.8669, 0.1218, 0.04], ["As", 0.6383, 0.8776, 0.0425], ["As", 0.8784, 0.6213, 0.0499], ["Al", 0.9922, 0.2619, 0.9995], ["Ga", 0.1895, 0.0631, 0.0063], ["Al", 0.0008, 0.7513, 0.0085], ["Ga", 0.2619, 0.4879, 0.9957], ["Al", 0.478, 0.2728, 0.9974], ["Ga", 0.7925, 0.9595, 0.9869], ["Al", 0.4927, 0.7573, 0.0085], ["Ga", 0.8022, 0.4887, 0.9956], ["O", 0.5114, 0.6705, 0.7404], ["O", 0.3335, 0.263, 0.7651], ["Al", 0.0639, 0.9276, 0.5515], ["O", 0.6643, 0.1087, 0.8921], ["O", 0.5133, 0.2009, 0.9514], ["Al", 0.5554, 0.468, 0.8322], ["Al", 0.8927, 0.9675, 0.6503], ["Al", 0.7131, 0.4167, 0.7466], ["O", 0.0901, 0.1574, 0.9752], ["O", 0.5552, 0.0556, 0.7402], ["Y", 0.9238, 0.4528, 0.9046], ["Al", 0.6117, 0.7156, 0.7803], ["Al", 0.7554, 0.5025, 0.607], ["Al", 0.3979, 0.34, 0.5012], ["Al", 0.7065, 0.6174, 0.5213], ["O", 0.9758, 0.4312, 0.4979], ["O", 0.0421, 0.255, 0.7272], ["Al", 0.9092, 0.1727, 0.7171], ["N", 0.7774, 0.8796, 0.6812], ["O", 0.2143, 0.9828, 0.5382], ["Al", 0.6092, 0.1707, 0.7101], ["O", 0.9625, 0.0373, 0.6949], ["Al", 0.3959, 0.8621, 0.8095], ["O", 0.6732, 0.1469, 0.8129], ["Y", 0.8868, 0.7511, 0.8279], ["O", 0.4238, 0.9986, 0.9151], ["Al", 0.5137, 0.4897, 0.5824], ["Al", 0.452, 0.6667, 0.8471], ["N", 0.3412, 0.1851, 0.6108], ["O", 0.115, 0.6739, 0.9871], ["Al", 0.4163, 0.7874, 0.72], ["O", 0.44, 0.8083, 0.8661], ["O", 0.0531, 0.2196, 0.6342], ["N", 0.8936, 0.2799, 0.5771], ["Y", 0.7104, 0.2307, 0.6236], ["O", 0.5566, 0.8543, 0.7957], ["Al", 0.9869, 0.3616, 0.6173], ["Al", 0.1924, 0.2513, 0.6076], ["Al", 0.3644, 0.5774, 0.7577], ["O", 0.5864, 0.1498, 0.5633], ["O", 0.7608, 0.7299, 0.7641], ["Al", 0.4385, 0.2209, 0.5683], ["N", 0.0282, 0.9783, 0.6052], ["Al", 0.1656, 0.8642, 0.8784], ["O", 0.4495, 0.2176, 0.6965], ["O", 0.0416, 0.6022, 0.7046], ["Al", 0.447, 0.3408, 0.7354], ["Y", 0.5408, 0.5802, 0.6739], ["Al", 0.4179, 0.1212, 0.6548], ["O", 0.7471, 0.9634, 0.7796], ["Y", 0.3196, 0.0944, 0.8637], ["O", 0.5105, 0.4096, 0.479], ["Al", 0.6751, 0.2376, 0.8594], ["O", 0.8045, 0.5759, 0.944], ["Al", 0.6656, 0.7355, 0.5883], ["O", 0.7027, 0.5247, 0.7083], ["O", 0.8368, 0.8454, 0.4633], ["O", 0.8676, 0.4148, 0.7611], ["O", 0.4508, 0.7757, 0.959], ["N", 0.4788, 0.9467, 0.5142], ["O", 0.7299, 0.0038, 0.5311], ["O", 0.1188, 0.8467, 0.6912], ["Al", 0.3399, 0.8788, 0.5304], ["O", 0.3749, 0.1865, 0.5174], ["O", 0.7663, 0.201, 0.6949], ["O", 0.7589, 0.7629, 0.5423], ["O", 0.9055, 0.3703, 0.9726], ["O", 0.0566, 0.7791, 0.5427], ["O", 0.1346, 0.4029, 0.6037], ["O", 0.5612, 0.3401, 0.8665], ["Al", 0.3095, 0.3743, 0.8038], ["Al", 0.161, 0.6938, 0.6903], ["O", 0.5931, 0.6301, 0.8259], ["Al", 0.8682, 0.7172, 0.93], ["Y", 0.0153, 0.106, 0.9055], ["O", 0.509, 0.8171, 0.6767], ["O", 0.0077, 0.6542, 0.9107], ["Al", 0.2255, 0.1297, 0.5193], ["O", 0.4192, 0.5761, 0.6145], ["Al", 0.1597, 0.6944, 0.5188], ["O", 0.8114, 0.8132, 0.8896], ["O", 0.9086, 0.1422, 0.7733], ["O", 0.122, 0.6142, 0.4719], ["O", 0.3244, 0.0132, 0.6757], ["O", 0.2979, 0.6808, 0.7167], ["O", 0.2262, 0.5925, 0.5529], ["Al", 0.0478, 0.9389, 0.7262], ["O", 0.2542, 0.9157, 0.8335], ["Y", 0.2134, 0.9067, 0.6329], ["O", 0.1528, 0.2242, 0.5537], ["O", 0.2546, 0.3555, 0.4827], ["O", 0.2403, 0.7669, 0.911], ["O", 0.2342, 0.4894, 0.7744], ["N", 0.7211, 0.648, 0.6306], ["Al", 0.1182, 0.9766, 0.8131], ["O", 0.0465, 0.8579, 0.842], ["N", 0.2883, 0.3054, 0.8567], ["O", 0.6174, 0.1298, 0.4682], ["O", 0.9517, 0.859, 0.7582], ["Al", 0.0585, 0.1904, 0.7812], ["N", 0.6648, 0.6195, 0.4676], ["O", 0.7686, 0.2714, 0.4991], ["O", 0.6036, 0.3102, 0.7372], ["O", 0.6826, 0.441, 0.8004], ["O", 0.204, 0.7053, 0.6373], ["Al", 0.8276, 0.887, 0.5141], ["O", 0.2739, 0.7784, 0.4943], ["Y", 0.1459, 0.4218, 0.5346], ["O", 0.4387, 0.0351, 0.8136], ["O", 0.3823, 0.3819, 0.9799], ["O", 0.8278, 0.0792, 0.6198], ["Al", 0.9625, 0.1342, 0.598], ["O", 0.7903, 0.503, 0.5489], ["O", 0.069, 0.3369, 0.8051], ["Al", 0.59, 0.0118, 0.7916], ["Al", 0.8302, 0.4308, 0.8163], ["Al", 0.3925, 0.8434, 0.9165], ["Al", 0.5598, 0.0659, 0.9309], ["Y", 0.3524, 0.075, 0.7438], ["Al", 0.2986, 0.6605, 0.5971], ["Al", 0.8121, 0.0768, 0.8087], ["O", 0.1408, 0.1258, 0.4712], ["Y", 0.3932, 0.3908, 0.9089], ["Al", 0.8023, 0.8688, 0.7403], ["O", 0.4467, 0.4475, 0.7912], ["O", 0.8761, 0.0264, 0.9409], ["Al", 0.6225, 0.9121, 0.6587], ["Y", 0.843, 0.6321, 0.6846], ["O", 0.8859, 0.4634, 0.6381], ["N", 0.1137, 0.1263, 0.834], ["O", 0.8864, 0.8084, 0.9757], ["O", 0.043, 0.3023, 0.897], ["O", 0.81, 0.3288, 0.8591], ["O", 0.2334, 0.5187, 0.9384], ["Al", 0.7736, 0.9803, 0.9011], ["O", 0.3649, 0.6915, 0.8025], ["O", 0.8945, 0.556, 0.8394], ["O", 0.6134, 0.8827, 0.6002], ["O", 0.1712, 0.9967, 0.9064], ["O", 0.3571, 0.8882, 0.7547], ["Y", 0.0636, 0.4421, 0.7463], ["O", 0.5858, 0.6194, 0.5578], ["O", 0.427, 0.3767, 0.5556], ["O", 0.4464, 0.5343, 0.8725], ["O", 0.6649, 0.9555, 0.9467], ["Al", 0.687, 0.1501, 0.5172], ["Al", 0.1523, 0.6515, 0.9353], ["Al", 0.8576, 0.3694, 0.5298], ["N", 0.624, 0.4069, 0.6133], ["Al", 0.1295, 0.2835, 0.8524], ["O", 0.416, 0.4753, 0.7119], ["O", 0.5785, 0.0758, 0.6551], ["O", 0.9666, 0.9821, 0.511], ["Al", 0.5883, 0.973, 0.5551], ["O", 0.1329, 0.0296, 0.76], ["O", 0.3274, 0.8104, 0.5802], ["O", 0.8645, 0.0345, 0.8576]]}, "definitions": "The barrier for holes is the channel's valence edge less the insulator's, and that for electrons is the insulator's conduction edge less the channel's. By our own rule, the glass's valence edge passes over one filled level for every 20 anions, which in oxides usually puts it 0.2 to 0.7 eV under the highest, and with nitrogen can put it further. Its conduction edge passes over up to as many empty levels that are spread over fewer than ten atoms.", "run_times": ["r²SCAN and HSE06 on the channel's crystal in our DFT code (8 atoms): 41 s on 16 vCPUs (AMD EPYC).", "melt, quench and vibrations of the glass with PET-MAD, 6 runs (119 atoms): 2,649 to 3,465 s each on 4 vCPUs (AMD EPYC).", "r²SCAN relaxation of the glass in our DFT code, 6 runs (119 atoms): 105 to 296 s each on 16 vCPUs (AMD EPYC, Intel Xeon).", "levels of the glass in our DFT code, once with HSE06 and twice with dielectric-dependent PBE0, 6 runs (119 atoms): 175 to 276 s each on 16 vCPUs (AMD EPYC, Intel Xeon).", "melt and quench of the insulator on the channel with PET-MAD, 10 runs (245 atoms): 1,083 to 1,680 s each on 16 vCPUs (AMD EPYC).", "r²SCAN relaxation of the stack in our DFT code, 10 runs (245 atoms): 152 to 309 s each on 16 vCPUs (AMD EPYC, Intel Xeon)."]}